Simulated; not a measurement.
{"formula": "ScMnCu4In2", "space_group": "P4/mmm", "property": "electric field gradients and quadrupole couplings", "method": {"name": "r²SCAN", "program": "dft", "known_error": "In our tests on 74 crystals, none a known magnet or with a U, 83 quadrupole couplings lay typically 10% from the measured ones, but small ones can be far off, and in four salts with nearly degenerate d orbitals Fe's Mössbauer splittings were mostly 1.6 to 3 times too large."}, "notes": ["The gradients are for atoms at rest. Vzz is the tensor's principal value of largest size. A coupling is the size of eQVzz/h, for the isotope's tabulated quadrupole moment Q (Stone, IAEA, INDC(NDS)-0833, 2021). A site's number counts its element's sites in the structure's order.", "Spin–orbit coupling is left out, which can move the gradients at and beside In. In our tests it moved some heavy elements' by next to nothing, and Bi's in Bi₂Se₃ by over half.", "The gradients are those of the magnetic state, whose order, uneven filling of the orbitals or slight distortion can give a site a gradient or an asymmetry that the structure's symmetry forbids. Where it makes a site's atoms differ, the largest is given. An NQR line leaves out the hyperfine field of that order, which would split it.", "The remaining notes are on the crystal's structure and ground state.", "r²SCAN can give a metal moments that are too large, or that the real one lacks, and can choose the wrong order."], "caution": "Some of these results are doubtful; see the notes after them.", "structure": {"cell": {"a": 4.452, "c": 6.247}, "sites": [["Sc", "1a", 0, 0, 0], ["Mn", "1d", 0.5, 0.5, 0.5], ["Cu", "4i", 0, 0.5, 0.2616], ["In", "1b", 0, 0, 0.5], ["In", "1c", 0.5, 0.5, 0]], "relaxed_in": "r²SCAN", "starting_structure": "a calculated one from the Open Quantum Materials Database"}, "values": {"sites": {"Sc": {"Vzz_1e21_V_per_m2": -0.8, "asymmetry": 0.0, "isotope": "45Sc", "quadrupole_coupling_size_MHz": 4.24, "highest_NQR_line_MHz": 0.908}, "Mn": {"Vzz_1e21_V_per_m2": 0.85, "asymmetry": 0.0, "isotope": "55Mn", "quadrupole_coupling_size_MHz": 6.8, "highest_NQR_line_MHz": 2.04}, "Cu": {"Vzz_1e21_V_per_m2": -0.22, "asymmetry": 0.56, "Vzz_axis": "along c (towards a neighbouring Cu)", "isotope": "63Cu", "quadrupole_coupling_size_MHz": 1.15, "highest_NQR_line_MHz": 0.604}, "In1": {"Vzz_1e21_V_per_m2": -7.89, "asymmetry": 0.0, "isotope": "115In", "quadrupole_coupling_size_MHz": 147, "highest_NQR_line_MHz": 24.5}, "In2": {"Vzz_1e21_V_per_m2": 5.47, "asymmetry": 0.0, "isotope": "115In", "quadrupole_coupling_size_MHz": 102, "highest_NQR_line_MHz": 17.0}}}, "ground_state": {"method": "r²SCAN", "program": "dft", "energy_above_hull_meV_per_atom": 70, "magnetic_order": "ferromagnetic"}, "notes_on_the_results": {"notes": ["By Löwdin's projections, Cu's d orbitals hold 9.75 electrons, and dxy + dx²−y² − (dxz + dyz)/2 − dz² is 0.00, with z along the axis of Vzz. These counts move charge from anions to cations, so they compare only between sites with like neighbours, and to about 0.03 electron. A positive imbalance makes Vzz more positive, but uneven p orbitals, which aren't counted, often outweigh it.", "At Sc, Mn, In1 and In2, a coarser mesh of k-points may change the gradient by up to a quarter, or by 0.04 × 10²¹ V/m² where it is small."]}, "run_times": {"this_property": ["r²SCAN single point with electric field gradients, 2 runs (8 atoms, spin-polarised): 33 s (1,372 k-points) and 61 s (3,042 k-points) on 16 vCPUs (AMD EPYC).", "r²SCAN single point (8 atoms, 784 k-points, spin-polarised): 51 s on 4 vCPUs (AMD EPYC).", "Together these used 28 vCPU-minutes."]}}